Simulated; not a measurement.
{"formula": "C14H16CuN8O10", "space_group": "P-1", "property": "Bader charges", "method": {"name": "r²SCAN+rVV10, with Bader's analysis of the density", "program": "our DFT code", "known_error": "In our tests on over 100 crystals, our DFT code's and VASP's mean charges of an element differed by 0.01 e in the median, and by about 0.3 e at most, in perchlorates, where our DFT code's match a calculation with all the electrons."}, "notes": ["Sites are numbered by element in the order of the structure's list, and are given only where an element's atoms differ by 0.05 e or more.", "A Bader charge is not an oxidation state: in a salt it's usually smaller, and in an alloy it also counts how the atoms share the space.", "Our own script averages the atoms' charges, and gives any maximum of the density on a bond between two like atoms of a non-metal or metalloid to those atoms.", "The remaining notes are on the crystal's structure and ground state.", "r²SCAN binds monovalent Cu in oxides too weakly against divalent Cu and the metal, by about 0.1 eV for each Cu atom in our test against measurement. So it makes Cu₂O unstable against CuO and Cu, though the real one is stable.", "Without a U, the gap in r²SCAN+rVV10 of a compound with moments on an open d shell can be several times too narrow.", "r²SCAN+rVV10 can choose the wrong magnetic order, or give one to a crystal that really has none."], "caution": "The crystal's structure or ground state is in some doubt; see the notes after the results.", "structure": {"cell": {"a": 6.864, "b": 7.335, "c": 9.742, "alpha": 71.12, "beta": 89.82, "gamma": 76.86}, "sites": [["Cu", "1a", 0, 0, 0], ["C", "2i", 0.2864, 0.669, 0.2136], ["C", "2i", 0.2794, 0.534, 0.7462], ["C", "2i", 0.3035, 0.0895, 0.6403], ["C", "2i", 0.3031, 0.6123, 0.4785], ["C", "2i", 0.3808, 0.9164, 0.8681], ["C", "2i", 0.3966, 0.5239, 0.619], ["C", "2i", 0.4044, 0.588, 0.3594], ["O", "2i", 0.035, 0.2896, 0.047], ["O", "2i", 0.1171, 0.6799, 0.7155], ["O", "2i", 0.2277, 0.8557, 0.1582], ["O", "2i", 0.2467, 0.5453, 0.1613], ["O", "2i", 0.3308, 0.4129, 0.8684], ["N", "2i", 0.1443, 0.1314, 0.7088], ["N", "2i", 0.194, 0.0203, 0.8525], ["N", "2i", 0.354, 0.1157, 0.3018], ["N", "2i", 0.4539, 0.9562, 0.7354], ["H", "2i", 0.0788, 0.639, 0.0299], ["H", "2i", 0.0498, 0.6811, 0.8082], ["H", "2i", 0.1498, 0.3362, 0.0013], ["H", "2i", 0.1483, 0.6963, 0.4612], ["H", "2i", 0.2607, 0.0501, 0.2629], ["H", "2i", 0.3177, 0.1435, 0.5243], ["H", "2i", 0.3146, 0.2663, 0.2503], ["H", "2i", 0.4636, 0.8141, 0.9677]], "relaxed_in": "r²SCAN+rVV10", "starting_structure": "a measured one from the Crystallography Open Database"}, "values": {"mean_charges_e": {"Cu": 1.22, "C": 0.79, "O": -1.24, "N": -0.83, "H": 0.42}, "charges_of_unlike_sites_e": {"C1": 1.77, "C2": 1.68, "C3": 1.06, "C4": -0.01, "C5": 1.05, "C6": -0.01, "C7": -0.03, "N1": -0.75, "N2": -0.83, "N3": -0.73, "N4": -1.0, "H1": 0.64, "H2": 0.66, "H3": 0.63, "H4": 0.14, "H5": 0.46, "H6": 0.2, "H7": 0.47, "H8": 0.21}, "mean_basin_volumes_Å3": {"Cu": 9.4, "C": 8.3, "O": 15.7, "N": 13.1, "H": 3.3}}, "ground_state": {"method": "r²SCAN+rVV10", "program": "our DFT code", "energy_above_hull_meV_per_atom": 224, "magnetic_order": "ferromagnetic", "kind_of_order_is_decided_in_this_method": false}, "notes_on_the_results": {"notes": ["The basins leave out 2% of the cell, where the density is under 0.001 electrons per bohr³.", "The remaining notes are on the crystal's structure and ground state.", "Its volume ends 5% smaller than in the measured structure from which it began. The calculation leaves out thermal and zero-point expansion.", "The magnetic order is undecided, since the lowest states are too close to rank with confidence.", "The gap depends on the order: in r²SCAN+rVV10 and on the same k-points, another state, with opposed spins and no net moment, has a gap that is 0.15 eV wider."]}, "run_times": {"this_property": ["Our DFT code, r²SCAN+rVV10 single point with Bader charges (49 atoms, 120 k-points, spin-polarised): 95 s on 16 vCPUs (AMD EPYC)."]}}